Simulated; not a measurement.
{"formula": "PtZnGa", "space_group": "P4_2/mmc", "property": "electric field gradients and quadrupole couplings", "method": {"name": "r²SCAN", "program": "dft", "known_error": "These runs use's own PAW data, which differ from the ground state's."}, "notes": ["The gradients are for atoms at rest. Vzz is the tensor's principal value of largest size. A coupling is the size of eQVzz/h, for the isotope's tabulated quadrupole moment Q (Stone, IAEA, INDC(NDS)-0833, 2021).", "Spin–orbit coupling is left out, which can move the gradients at and beside Pt. In our tests it moved some heavy elements' by next to nothing, and Bi's in Bi₂Se₃ by over half.", "We haven't compared a gradient at Pt with measurement, so the known error doesn't cover it."], "caution": "Some of these results are doubtful; see the notes after them.", "values": {"sites": {"Pt": {"Vzz_1e21_V_per_m2": 6.37, "asymmetry": 0.09, "Vzz_axis": "at right angles to c"}, "Zn": {"Vzz_1e21_V_per_m2": 0.47, "asymmetry": 0.0, "isotope": "67Zn", "quadrupole_coupling_size_MHz": 1.39, "highest_NQR_line_MHz": 0.416}, "Ga": {"Vzz_1e21_V_per_m2": 0.73, "asymmetry": 0.0, "isotope": "69Ga", "quadrupole_coupling_size_MHz": 3.0, "highest_NQR_line_MHz": 1.5}}}, "structure": {"cell": {"a": 4.145, "c": 6.023}, "sites": [["Pt", "2c", 0, 0.5, 0], ["Zn", "2e", 0, 0, 0.25], ["Ga", "2f", 0.5, 0.5, 0.25]], "relaxed_in": "r²SCAN", "starting_structure": "a calculated one from the Alexandria database"}, "ground_state": {"method": "r²SCAN", "program": "dft", "energy_above_hull_meV_per_atom": 32, "magnetic_order": "none"}, "notes_on_the_results": {"notes": ["At Pt, a coarser mesh of k-points changes the gradient by 9%.", "Among the atoms of Pt, Vzz lies along 2 different directions.", "By Löwdin's projections in the DFT code, Pt's d orbitals hold 9.19 electrons, and dxy + dx²−y² − (dxz + dyz)/2 − dz² is −0.12, with z along the axis of Vzz. These counts move charge from anions to cations, so they compare only between sites with like neighbours, and to about 0.03 electron. A positive imbalance makes Vzz more positive, but uneven p orbitals, which aren't counted, often outweigh it.", "The gradient at Pt is what is left of large parts that cancel.", "At Zn and Ga, a coarser mesh of k-points may change the gradient by up to a quarter, or by 0.04 × 10²¹ V/m² where it is small."]}, "run_times": {"this_property": ["r²SCAN single point with electric field gradients (6 atoms, 3,872 k-points): 61 s on 4 vCPUs (Intel Xeon).", "r²SCAN single point with electric field gradients on a coarser k-mesh as a check (6 atoms, 1,694 k-points): 15 s on 4 vCPUs (Intel Xeon).", "r²SCAN single point (6 atoms, 810 k-points): 13 s on 4 vCPUs (AMD EPYC).", "Together these used 5.9 vCPU-minutes."]}}